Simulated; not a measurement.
{"formula": "NiPt4Ag", "space_group": "P4/mmm", "property": "relaxed structure and formation energy", "method": {"name": "r²SCAN", "program": "our DFT code", "known_error": "On magnetic metals in our tests, it missed measured formation enthalpies by 0.08 eV per atom and volumes by 2% on average. Its competing phases and elements may have used any of our builds. Put on one zero, their energies agreed within 0.13 meV per atom in nine of ten, but about one magnetic run in fifty ended in another state."}, "notes": ["A learned potential took the relaxation's first steps, and DFT finished it. No distortion of lower symmetry was looked for, except any that an order of spins or orbitals brings, so the crystal may be unstable against one.", "The values with spin–orbit coupling rest on a further run, with no atom moved and the spins started along c. All the others leave it out. In our tests on six compounds, our DFT code and VASP differed by 0.01 eV per atom on average in the coupling's effect on the formation energy.", "The hull is built from a list of measured and predicted phases of these elements, in the same method. Most of those were relaxed by a learned potential and then loosely by DFT, which in a few left the potential's cell as it was.", "In our tests the cohesive energies of 22 transition metals missed by 0.4 eV per atom on average, and a compound carries its elements' errors in proportion.", "The states at the Fermi level are averaged over about 0.1 eV.", "A label such as Pt1 counts that element's sites, in the structure's order.", "The formation energy is relative to ferromagnetic fcc Ni, fcc Pt and fcc Ag.", "Our list of phases has no other structure of this formula, so none was compared.", "r²SCAN can give a metal moments that are too large, or that the real one lacks, and can choose the wrong order."], "values": {"formation_energy_eV_per_atom": -0.061, "energy_above_hull_meV_per_atom": 33, "cohesive_energy_eV_per_atom": 5.1, "band_gap_eV": 0.0, "states_at_fermi_level_per_eV_per_atom": 0.63, "unenhanced_sommerfeld_coefficient_mJ_per_K2_per_mol_of_atoms": 1.48, "density_g_per_cm3": 17.64, "volume_Å3_per_atom": 14.85, "magnetic_order": "ferromagnetic", "kind_of_order_is_decided_in_this_method": true, "net_moment_μB_per_formula_unit": 1.87, "formation_energy_with_spin_orbit_eV_per_atom": -0.051, "band_gap_with_spin_orbit_eV": 0.0, "states_at_fermi_level_with_spin_orbit_per_eV_per_atom": 0.71, "dimensions_of_bonding": 3, "is_polar": false, "nearest_neighbours_Å": {"Ni–Pt": 2.6, "Ag–Ag": 2.75, "Pt–Pt": 2.75}, "neighbours": {"Ni": "8 Pt at 2.60 Å and 4 Ni at 2.75 Å [cuboctahedron]", "Pt1": "8 Pt (4 at 2.75 and 4 at 2.81 Å) and 4 Ag at 2.88 Å [cuboctahedron]", "Pt2": "4 Ni at 2.60 Å and 8 Pt (4 at 2.75 and 4 at 2.81 Å) [cuboctahedron]", "Ag": "4 Ag at 2.75 Å and 8 Pt at 2.88 Å [cuboctahedron]"}, "lowest_mixture_of_other_formulas": [{"formula": "Ni2Pt7", "space_group": "P-31m", "share_of_atoms": 0.5, "formation_energy_eV_per_atom": -0.093, "structure_is_from": "Alexandria"}, {"formula": "PtAg", "space_group": "R-3m", "share_of_atoms": 0.333, "formation_energy_eV_per_atom": -0.082, "structure_is_from": "the Materials Project"}, {"formula": "NiPt2", "space_group": "I4/mmm", "share_of_atoms": 0.167, "formation_energy_eV_per_atom": -0.125, "structure_is_from": "Alexandria"}], "energy_above_that_mixture_meV_per_atom": 33}, "structure": {"cell": {"a": 2.753, "c": 11.761}, "sites": [["Ni", "1a", 0, 0, 0], ["Pt", "2g", 0, 0, 0.319], ["Pt", "2h", 0.5, 0.5, 0.1465], ["Ag", "1d", 0.5, 0.5, 0.5]], "relaxed_in": "r²SCAN", "before_relaxation": {"source": "a calculated one from the Alexandria database", "space_group": "P4/mmm", "cell": {"a": 2.774, "c": 11.896}, "sites": [["Ni", "1a", 0, 0, 0], ["Pt", "2g", 0, 0, 0.3184], ["Pt", "2h", 0.5, 0.5, 0.1469], ["Ag", "1d", 0.5, 0.5, 0.5]]}}, "run_times": {"relaxation_and_ground_state": ["The learned potential PET-OMat, first guess at the structure, which DFT may not use (6 atoms): 12 s on 4 vCPUs (AMD EPYC).", "Our DFT code, r²SCAN single point, 14 runs: from 7 s (6 atoms, 324 k-points, light settings) to 47 s (6 atoms, 972 k-points, spin-polarised) on 4 vCPUs, summing to 4.5 min.", "Our DFT code, r²SCAN single point, 4 runs (spin-polarised): from 22 s to 30 s (both of those: 24 atoms, 128 k-points, light settings) on 16 vCPUs, summing to 1.7 min.", "Our DFT code, r²SCAN relaxation (6 atoms, 392 k-points, spin-polarised, 4 steps): 15 s on 4 vCPUs (AMD EPYC).", "Our DFT code, r²SCAN relaxation, 3 runs (spin-polarised): from 9 s (6 atoms, 972 k-points, 5 steps) to 17 s (12 atoms, 648 k-points, 4 steps) on 16 vCPUs (AMD EPYC), summing to 39 s.", "Our DFT code, r²SCAN single point with band energies (6 atoms, 1,296 k-points, bands at 241 k-points, spin-polarised): 20 s on 16 vCPUs (Intel Xeon).", "Our DFT code, r²SCAN single point with density of states (6 atoms, 363 k-points, 2,904-point k-mesh for the density of states, spin-polarised): 7 s on 16 vCPUs (AMD EPYC).", "Our DFT code, r²SCAN+SOC single point with density of states (6 atoms, 363 k-points, 2,904-point k-mesh for the density of states): 28 s on 16 vCPUs (Intel Xeon).", "Together these used 73 vCPU-minutes."]}}